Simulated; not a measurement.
{"formula": "TaMnRuPt", "space_group": "Pmmm", "property": "Mössbauer parameters", "of": {"nucleus": "99Ru"}, "method": {"name": "r²SCAN", "program": "dft", "known_error": "In our tests its isomer shifts missed 11 measured ones by 0.06 mm/s on average, of a range of 1.9."}, "notes": ["The parameters are for atoms at rest. Velocities are for the γ ray of 89.4 keV. The coupling is eQVzz, for the excited level's tabulated quadrupole moment Q of +231 mb (Stone, IAEA, INDC(NDS)-0833, 2021).", "The hyperfine field rests on the calculated magnetic order, leaves out its orbital and dipolar parts, which can be as large, and isn't given as a value. In our tests on two oxides, with parallel spins, it was 0.9 and 2.9 times the measured one.", "The isomer shift is against Ru metal, from the density at the nucleus by a straight line that is fitted to the measured shifts of 11 sites. Four of those are complex ions, which we calculated in salts of our own choice. We haven't compared this nucleus's calculated couplings with measured ones.", "Spin–orbit coupling is left out, which can move the gradients at and beside Ta and Pt. In our tests it moved some heavy elements' by next to nothing, and Bi's in Bi₂Se₃ by over half.", "The gradients are those of the magnetic state, whose order, uneven filling of the orbitals or slight distortion can give a site a gradient or an asymmetry that the structure's symmetry forbids.", "A range runs over a site's atoms, which the magnetic state makes differ.", "The remaining notes are on the crystal's structure and ground state.", "r²SCAN can give a metal moments that are too large, or that the real one lacks, and can choose the wrong order."], "caution": "The crystal's structure or ground state is in some doubt; see the notes after the results.", "structure": {"cell": {"a": 3.641, "b": 3.923, "c": 4.191}, "sites": [["Ta", "1a", 0, 0, 0], ["Mn", "1g", 0, 0.5, 0.5], ["Ru", "1f", 0.5, 0.5, 0], ["Pt", "1d", 0.5, 0, 0.5]], "relaxed_in": "r²SCAN", "starting_structure": "a calculated one from the Alexandria database"}, "values": {"sites": {"Ru": {"isomer_shift_mm_per_s": -0.16, "quadrupole_coupling_mm_per_s": {"from": -0.3, "to": -0.28}, "Vzz_1e21_V_per_m2": {"from": -3.88, "to": -3.57}, "asymmetry": {"from": 0.1, "to": 0.61}, "Vzz_axis": "along c", "contact_hyperfine_field_T": null}}}, "ground_state": {"method": "r²SCAN", "program": "dft", "energy_above_hull_meV_per_atom": 86, "magnetic_order": "antiferromagnetic"}, "notes_on_the_results": {"notes": ["At Ru the calculation gives a contact hyperfine field of size 0.0 to 33.8 T.", "By Löwdin's projections, Ru's d orbitals hold 7.47 electrons, and dxy + dx²−y² − (dxz + dyz)/2 − dz² is +0.03, with z along the axis of Vzz. These counts move charge from anions to cations, so they compare only between sites with like neighbours, and to about 0.03 electron. A positive imbalance makes Vzz more positive, but uneven p orbitals, which aren't counted, often outweigh it.", "The remaining notes are on the crystal's structure and ground state.", "In its magnetic order, a distortion shifts atoms by up to 0.02 Å, which is averaged out in the structure that is given."]}, "run_times": {"this_property": ["r²SCAN single point with electric field gradients, 2 runs (16 atoms, spin-polarised): 60 s (360 k-points) and 98 s (780 k-points) on 16 vCPUs (AMD EPYC).", "r²SCAN single point (16 atoms, 896 k-points, spin-polarised): 3.2 min on 16 vCPUs (AMD EPYC).", "Together these used 94 vCPU-minutes."]}}